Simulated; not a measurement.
{"molecule": "SiCl2(py)", "what": "The cross section and rate for the ionisation of dichloro(pyridine)silicon by electrons, with its polarisability, in the gas", "formula": "C5H5Cl2NSi", "ligands": {"py": "pyridine"}, "about": "Each species is calculated as one molecule in vacuum, in its lowest form found. Molecules are chosen to fill series, and some have never been made.", "series": ["The ions of MCl2(py), in the gas", "The ions of SiCl2L (L neutral), in the gas"], "method": {"structure": "The lowest form found of the neutral, a singlet, from starts that the learned potential OrbMol-v2 proposed. It was relaxed in ωB97X-D3(BJ), in PySCF.", "cross_section": "The binary-encounter-Bethe (BEB) model of Kim and Rudd (Phys. Rev. A 50, 3954), a formula with no fitted constant, on the binding and kinetic energies of Hartree–Fock orbitals from PySCF 2.15.1. Those are in def2-TZVP. The level with the largest share (95%) of the orbital that ωB97X-D3(BJ)'s ion lacks is moved to ωB97M-V's vertical ionisation energy, as is any that lies above that, and the others keep Hartree–Fock's energies, which are often too deep. The rates depend strongly on those levels, so they're rougher than the peak. It's the total over all the ions that a collision gives, but leaves out excitation followed by autoionisation. Orbitals of like energies are listed together. Atoms beyond Ne have that basis uncontracted, and SBKJC core potentials, after Huo and Kim (Chem. Phys. Lett. 319, 576). Ionisation from those cores is left out.", "on_G₀W₀'s_levels": "The same sum, on ωB97X-D3(BJ)'s orbitals in that basis, with their binding energies from PySCF's G₀W₀ (density-fitted, by analytic continuation), and with no level moved. Each estimates a band of the photoelectron spectrum, without spin–orbit coupling, though beyond about 20 eV a real band often breaks up into satellites. Levels that DFT puts deeper than 40 eV only keep DFT's energies, and are marked so. A level's make-up is Löwdin's, in the free atoms' orbitals.", "dipole_and_polarisability": "ωB97M-V without its VV10 term, in PySCF, with all electrons in x2c-TZVPPall and diffuse functions. The polarisability is the electronic part alone, from the dipole in small static fields."}, "checks_against_measurements": ["On 13 measured peak cross sections of main-group molecules (etchants, CO2 and halides of Si, Ga, Ge and Sn), BEB on Hartree–Fock's levels is off by a mean of 1.54 Å² (20.6%), and it misses the limits that were set beforehand (20% in values, 50% in their differences, and 85% of those with the right sign). Its mean signed error is -9.8%, and its largest is 3.71 Å². Its differences between related molecules are 38% off, and 10 of the 11 that are clearly not zero have the right sign. On those 13, BEB on G₀W₀'s levels is off by 22.7%, and misses the limits too. On 7 more (alcohols, oxides of nitrogen and C2H2), which are too few to judge, the two are off by 12.5% and 20.6%, or 16.1% and 19.5% with a rough value for SiMe4.", "The rates, and the cross sections away from the peak, aren't checked.", "On 240 measured photoelectron bands up to 20 eV, of 50 small closed-shell molecules with no metal (matched in order), G₀W₀ is off by a mean of 0.24 eV (1.6%) and at most 1.0 eV, which passes the limit of 3% that was set beforehand. On 58 measured first bands of closed shells, many with heavy atoms, G₀W₀ is off by a mean of 0.15 eV (1.3%) and at most 0.5 eV, which passes the limit of 3% that was set beforehand. Radicals' aren't checked.", "On 16 measured polarisabilities (of hydrides, halides, three metallocenes and OsO4), ωB97M-V is off by a mean of 0.31 Å³ (3.6%), which passes the limit of 6% that was set beforehand, as do its trends. It had no case like this one, so this counts as unchecked."], "vertical_ionisation_energy_eV": {"ωB97M-V": 8.08, "PBE0-D3(BJ)": 7.89, "r²SCAN-D4": 7.77, "B2GP-PLYP-D3(BJ)": 7.96, "CCSD(T)": 8.09}, "Hartree–Fock_orbitals_[binding_eV,kinetic_eV,electrons]": [[8.3, 17.7, 2, "moved to the ionisation energy"], [10.7, 29.0, 2], [11.2, 24.7, 2], [11.5, 28.0, 2], [12.0, 25.5, 2], [12.3, 26.9, 2], [12.7, 21.1, 2], [13.5, 22.3, 2], [14.2, 35.9, 2], [15.5, 38.3, 2], [16.2, 27.7, 2], [16.7, 29.8, 2], [17.7, 32.9, 2], [18.4, 29.4, 2], [19.1, 35.2, 2], [19.5, 42.2, 2], [21.4, 27.3, 2], [24.8, 42.3, 4], [28.3, 14.8, 2], [29.0, 15.2, 2], [29.7, 43.0, 2], [31.1, 43.3, 2], [36.3, 49.6, 2], [307.8, 435.9, 10], [425.9, 601.9, 2]], "BEB_cross_section_Å²": {"10 eV": 0.601, "12 eV": 1.48, "15 eV": 4.05, "20 eV": 8.52, "30 eV": 15.0, "50 eV": 20.2, "70 eV": 21.2, "100 eV": 20.4, "200 eV": 15.9, "500 eV": 9.2, "1000 eV": 5.55}, "its_peak": {"eV": 70, "Å²": 21.2}, "BEB_rate_coefficient_for_Maxwellian_electrons_m³_per_s": {"kT = 2 eV": {"value": 8.8e-16, "with_the_methods'_highest_and_lowest_ionisation_energies": [8.8e-16, 1e-15]}, "kT = 3 eV": {"value": 5.8e-15, "with_the_methods'_highest_and_lowest_ionisation_energies": [5.8e-15, 6.3e-15]}, "kT = 5 eV": {"value": 3.3e-14, "with_the_methods'_highest_and_lowest_ionisation_energies": [3.3e-14, 3.4e-14]}, "kT = 10 eV": {"value": 1.6e-13, "with_the_methods'_highest_and_lowest_ionisation_energies": [1.6e-13, 1.6e-13]}}, "on_G₀W₀'s_levels": {"G₀W₀_levels_[binding_eV,kinetic_eV,electrons,make-up]": [[8.2, 19.2, 2, "33% Si 3s, 33% Si 3p"], [10.5, 25.9, 4, "86% Cl 3p"], [11.0, 29.5, 2, "80% C 2p"], [11.1, 26.6, 2, "87% Cl 3p"], [11.7, 21.2, 2, "83% Cl 3p"], [11.8, 30.3, 2, "46% C 2p, 32% Cl 3p"], [12.7, 24.0, 2, "59% Cl 3p, 22% C 2p"], [12.9, 36.3, 2, "27% C 2p, 26% Cl 3p"], [14.3, 39.0, 2, "61% C 2p, 29% H 1s"], [14.9, 28.9, 2, "36% C 2p, 28% Cl 3p"], [15.2, 31.0, 2, "56% C 2p, 37% N 2p"], [16.2, 33.6, 2, "71% C 2p, 24% H 1s"], [16.7, 28.6, 2, "39% C 2p"], [17.3, 35.6, 2, "34% H 1s, 30% C 2p"], [17.5, 42.5, 2, "74% C 2p"], [19.2, 27.2, 2, "44% C 2p, 20% H 1s"], [21.9, 43.0, 4, "41% C 2p, 29% C 2s"], [23.7, 14.9, 2, "89% Cl 3s"], [24.4, 15.4, 2, "76% Cl 3s"], [25.5, 43.9, 2, "56% C 2s"], [26.5, 44.2, 2, "54% C 2s, 26% C 2p"], [30.7, 50.2, 2, "39% N 2s, 31% C 2s"], [281.6, 435.4, 10, "99% C 1s", "DFT's"], [394.5, 601.3, 2, "100% N 1s", "DFT's"]], "BEB_cross_section_Å²": {"10 eV": 0.533, "12 eV": 1.72, "15 eV": 4.8, "20 eV": 10.1, "30 eV": 17.4, "50 eV": 23.0, "70 eV": 23.8, "100 eV": 22.8, "200 eV": 17.6, "500 eV": 10.1, "1000 eV": 6.08}, "its_peak": {"eV": 68, "Å²": 23.8}, "BEB_rate_coefficient_for_Maxwellian_electrons_m³_per_s": {"kT = 2 eV": 9.7e-16, "kT = 3 eV": 6.6e-15, "kT = 5 eV": 3.8e-14, "kT = 10 eV": 1.8e-13}, "agreement": "Its first level, at 8.18 eV, is 1% above ωB97M-V's vertical ionisation energy. Its peak is 13% above that on Hartree–Fock's levels, and its rate at kT = 3 eV is 15% above theirs."}, "in_ωB97M-V": {"dipole_moment_D": 8.03, "mean_polarisability_Å³": 18.6}, "atoms_in_ωB97X-D3(BJ)_Å": "Si 0.000 0.000 0.000; Cl 0.355 -1.090 1.803; Cl -0.821 1.782 0.844; C 2.551 0.678 -1.123; C 3.845 1.173 -1.234; C 4.423 1.779 -0.119; C 3.688 1.870 1.065; C 2.401 1.350 1.095; N 1.859 0.770 0.017; H 2.030 0.190 -1.952; H 4.384 1.081 -2.179; H 5.439 2.179 -0.171; H 4.105 2.337 1.959; H 1.769 1.384 1.985", "run_times": ["ωB97X-D3(BJ) relaxations of a neutral species, with its vibrations, and its single points in four functionals and with spin–orbit coupling, and its ions at that structure, its Hartree–Fock orbitals and its dipole in small fields, in PySCF (14 atoms): 778 s on 8 vCPUs (AMD EPYC).", "ωB97X-D3(BJ) single points of a neutral and its cation, with the neutral's Hartree–Fock orbitals and G0W0 levels, in PySCF (14 atoms): 102 s on 8 vCPUs (AMD EPYC)."]}